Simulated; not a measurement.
{"formula": "Eu2GeO4(CO3)", "space_group": "P-1", "property": "orbital make-up of the electronic states", "method": {"name": "r²SCAN, with Löwdin's projections of the states", "program": "our DFT code", "known_error": "In our tests on 61 crystals, our DFT code and VASP agreed within 0.05 eV on a centre and 1 point on a share nine times in ten, but another choice of orbitals often changes a share by 10 to 60% of itself, and typically moves a centre by 0.1 eV, or by 0.3 for an early metal's d and 0.7 for a metal's p."}, "notes": ["Our DFT code projects the states on free atoms' orbitals, made orthogonal by Löwdin's method, and our own script averages over energy, so counts and shares are approximate.", "A shell's centre is the mean energy of the middle 80% of its filled states, over all its element's atoms, and its marks are the means around their 10% and 90% points. Its count includes its share of the bonds, so a formally empty shell has one too.", "What a shell has below the lowest energy that is counted, as in the 2s bands of N, O and F, is left out, so its count can be short.", "Energies are from the valence-band top, and states are counted down to −12 eV, or −17 for Ge 4s. A shell may have gaps between its marks, so its centre is a mean and needn't be a level. Weight in a distant band can pull a mark far out, and the centre too.", "The shares of the highest filled and the lowest empty state are means over any states that are degenerate with them. Those within 0.3 eV can differ, since a flatter band nearby can outweigh that state.", "The rest of the states lies in shells that aren't named, such as most elements' outer s, or in no orbital, as between the atoms. Most metals' empty p shells aren't projected on, so their neighbours' counts and shares take in part of that weight.", "The d shell of Eu is wide enough to take in part of the neighbours' states, so its weight in the filled states can be too high.", "These states are calculated without spin–orbit coupling, which would split Eu 4f.", "The remaining notes are on the crystal's structure and ground state.", "r²SCAN puts Eu's filled 4f levels too high, which narrows the gap of a compound of divalent Eu or closes it, and its volume can be 5% too small. It also binds trivalent Eu too weakly, by about 0.6 eV for each Eu atom beyond its usual error, in our test against measurement.", "Beside the open 4f shell of trivalent Ce, Eu or Yb, the gap in r²SCAN usually opens at the 4f levels, and was 4 to 8 times too narrow in our tests on five oxides.", "r²SCAN can choose the wrong magnetic order, or give one to a crystal that really has none."], "caution": "The crystal's structure or ground state is in some doubt; see the notes after the results.", "values": {"filled_shells": {"Eu 5d": {"electrons_per_atom": 1.1, "centre_eV": -3.34, "lower_mark_eV": -6.9, "upper_mark_eV": -1.4}, "Eu 4f": {"electrons_per_atom": 6.2, "centre_eV": -1.11, "lower_mark_eV": -2.0, "upper_mark_eV": -0.5}, "Ge 4s": {"electrons_per_atom": 0.5, "centre_eV": -6.89, "lower_mark_eV": -8.8, "upper_mark_eV": -6.0}, "Ge 4p": {"electrons_per_atom": 1.0, "centre_eV": -4.11, "lower_mark_eV": -4.6, "upper_mark_eV": -3.0}, "C 2p": {"electrons_per_atom": 1.4, "centre_eV": -6.06, "lower_mark_eV": -6.6, "upper_mark_eV": -5.1}, "O 2p": {"electrons_per_atom": 4.8, "centre_eV": -2.7, "lower_mark_eV": -6.5, "upper_mark_eV": -0.8}}, "shares_within_0.3_eV_of_the_valence_band_top_percent": {"O 2p": 76, "Eu 4f": 20, "Eu 5d": 2, "the rest": 1}, "shares_within_0.3_eV_of_the_conduction_band_bottom_percent": {"Eu 4f": 84, "O 2p": 13, "Eu 5d": 1, "the rest": 1}, "shares_of_the_highest_filled_state_percent": {"O 2p": 81, "Eu 4f": 17, "Eu 5d": 1, "the rest": 1}, "shares_of_the_lowest_empty_state_percent": {"Eu 4f": 92, "O 2p": 6, "the rest": 2}, "other_spins_edge_below_the_valence_band_top_eV": 0.15, "other_spins_edge_above_the_conduction_band_bottom_eV": 3.94, "top_and_bottom_have_opposite_spins": false}, "structure": {"cell": {"a": 6.675, "b": 6.78, "c": 6.877, "alpha": 97.43, "beta": 115.93, "gamma": 92.08}, "sites": [["Eu", "2i", 0.2431, 0.3277, 0.3163], ["Eu", "2i", 0.2522, 0.0873, 0.7996], ["Ge", "2i", 0.2379, 0.8401, 0.2577], ["C", "2i", 0.3027, 0.5918, 0.7709], ["O", "2i", 0.0317, 0.2514, 0.9431], ["O", "2i", 0.1602, 0.7185, 0.7571], ["O", "2i", 0.1628, 0.0251, 0.4168], ["O", "2i", 0.2302, 0.4102, 0.67], ["O", "2i", 0.3778, 0.6612, 0.4092], ["O", "2i", 0.3913, 0.9828, 0.1639], ["O", "2i", 0.4878, 0.3538, 0.1215]], "relaxed_in": "r²SCAN", "starting_structure": "a guess, made by putting other elements into another crystal's structure, and relaxing or resizing it with learned potentials"}, "ground_state": {"method": "r²SCAN", "program": "our DFT code", "energy_above_hull_meV_per_atom": 0, "magnetic_order": "ferromagnetic"}, "notes_on_the_results": {"notes": ["The remaining notes are on the crystal's structure and ground state.", "Its Eu has a moment of about 6 μB, which marks it as trivalent, or nearly so. The real trivalent ion has no moment in its ground state, since its orbital moment, which is left out here, cancels its spin. r²SCAN also puts its one empty majority-spin 4f level at or just above the Fermi level, which closes any real gap or makes it far too narrow."]}, "run_times": {"this_property": ["Our DFT code, r²SCAN single point with density of states (22 atoms, 5×5×5 k-mesh, 810-point k-mesh for the density of states, spin-polarised): 4.0 min on 16 vCPUs (AMD EPYC)."]}}